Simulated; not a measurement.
{"material": "amorphous Si₀.₆B₀.₄O₀.₇₂N₀.₇₂ on Ge", "family": "amorphous insulators on silicon, germanium and other cubic channels", "design": {"channel": "Ge", "host": "Si", "guest": "B", "share": 0.4, "nitrogen": 0.5}, "what": "one periodic stack of amorphous Si₀.₆B₀.₄O₀.₇₂N₀.₇₂ and Ge(001), with two interfaces", "formula": "B27Ge88N55O54Si40", "method": "A stack is periodic, with two abrupt interfaces on Ge(001), and has no native oxide, interlayer, hydrogen or fixed charge. The insulator has just enough extra anions to take the electrons of the faces' cut bonds. The insulator was melted and quenched between the faces by the learned potential PET-MAD, with every mass set to 25 u, under restraints that keep the channel whole, its back bonds free of anions, the anions apart and the film unpolarised. Then r²SCAN relaxed it for up to about eight steps at one k-point, with the channel's inner planes held, and lined up the two sides by the potentials at their atoms. The insulator's edges are medians over 6 cells of the glass alone, which PET-MAD quenched and r²SCAN relaxed. They are from PBE0 with 1/ε∞ of exact exchange, in one snapshot of PET-MAD's zero-point and 300 K vibrations. The channel's edges are HSE06's at r²SCAN's lattice, with the valence edge raised as spin–orbit coupling raises r²SCAN's. The code is our DFT code, but for the channel's lattice and spin–orbit shift and the glass's ε∞, which are VASP's.", "check_against_measurements": {"summary": "This method failed its check, against internal photoemission from one group on 12 channels and photoemission from seven groups on silicon. Between channels, a change in the insulator's conduction edge over the channel's valence edge was 0.68 eV off (root mean square), where 0.5 was allowed and predicting no change gives 0.70. A change of insulator was 0.69 eV off for electrons, against 0.64, and 0.87 for holes, against 0.92. Without silica, both were about twice as far off as predicting no change. Against internal photoemission, the conduction edges of insulators other than silica lay 0.5 eV too low on silicon, on average, and 0.5 eV too high on germanium. Barriers for holes were 0.7 eV too high on average, and Al₂O₃'s and HfO₂'s on silicon 0.9 to 2.3 eV too high. Nine of the alloy channels weren't compared, SiGe among them. The channel's gap, which the barrier for electrons subtracts, is unchecked, as are the density, the permittivity and the bonds.", "properties": {}}, "caveats": ["The potential feels no long-range field, and it sets where the ions near the interface end up, and so the interface's dipole. Melting eight pairs again in r²SCAN moved their mean barriers by up to 0.7 eV, and the standard errors leave that out.", "A stack has a gap if r²SCAN gives it over 0.3 eV at its one k-point. The others are averaged in, and the mean is unsound if they are the majority.", "By our own rule, a cell is partly crystallised if its cations' strongest Bragg peak is over half a perfect crystal's. Glassy ones have 0.15 to 0.4 of it, and some lie between.", "The hybrid's gaps of these glasses can miss those of real films by about 2 eV either way. Silica's is 9.9 eV against a measured 8.9 (Afanas'ev and Stesmans, 2000)."], "this_stack": {"electron_barrier_ev": 2.494, "hole_barrier_ev": 3.623, "r2scan_gap_at_one_k_point_ev": 0.325}, "mean_of_all_stacks": {"electron_barrier_ev": null, "hole_barrier_ev": null, "percent_with_a_gap": 10.0}, "partly_crystallised": false, "strongest_bragg_peak_of_the_cations": 0.142, "mean_atom_of_the_channel_faces": {"bonds_to_insulator_anions": 1.75, "bonds_to_insulator_cations": 0.125, "bonds_along_the_face": 0.0, "share_with_under_four_bonds": 0.188}, "largest_force_left_ev_angstrom": 0.105, "quench_ps": 13.8, "structure_from_learned_potential": {"lattice_angstrom": [[11.361, 0.0, 0.0], [0.0, 11.361, 0.0], [0.0, 0.0, 34.147]], "sites_fractional": [["Ge", 0.0296, 0.9605, 0.4111], ["Ge", 0.2298, 0.2512, 0.4098], ["Ge", 0.0176, 0.531, 0.4194], ["Ge", 0.237, 0.7043, 0.4292], ["Ge", 0.506, 0.04, 0.4161], ["Ge", 0.7563, 0.1966, 0.4227], ["Ge", 0.517, 0.4696, 0.4101], ["Ge", 0.7884, 0.7986, 0.4139], ["Ge", 0.1104, 0.3868, 0.3732], ["Ge", 0.3739, 0.1379, 0.3705], ["Ge", 0.157, 0.8433, 0.3716], ["Ge", 0.3819, 0.6221, 0.3798], ["Ge", 0.6645, 0.357, 0.3758], ["Ge", 0.8986, 0.1098, 0.3762], ["Ge", 0.6228, 0.8896, 0.377], ["Ge", 0.8832, 0.6356, 0.3752], ["Ge", 0.9983, 0.2512, 0.3327], ["Ge", 0.2536, 0.9991, 0.3326], ["Ge", 0.0048, 0.7515, 0.3314], ["Ge", 0.2535, 0.5023, 0.3343], ["Ge", 0.5095, 0.259, 0.3327], ["Ge", 0.7537, 0.0032, 0.3336], ["Ge", 0.5023, 0.7524, 0.3359], ["Ge", 0.7597, 0.506, 0.334], ["Ge", 0.125, 0.125, 0.2911], ["Ge", 0.375, 0.375, 0.2911], ["Ge", 0.125, 0.625, 0.2911], ["Ge", 0.375, 0.875, 0.2911], ["Ge", 0.625, 0.125, 0.2911], ["Ge", 0.875, 0.375, 0.2911], ["Ge", 0.625, 0.625, 0.2911], ["Ge", 0.875, 0.875, 0.2911], ["Ge", 0.0, 0.0, 0.2495], ["Ge", 0.25, 0.25, 0.2495], ["Ge", 0.0, 0.5, 0.2495], ["Ge", 0.25, 0.75, 0.2495], ["Ge", 0.5, 0.0, 0.2495], ["Ge", 0.75, 0.25, 0.2495], ["Ge", 0.5, 0.5, 0.2495], ["Ge", 0.75, 0.75, 0.2495], ["Ge", 0.125, 0.375, 0.2079], ["Ge", 0.375, 0.125, 0.2079], ["Ge", 0.125, 0.875, 0.2079], ["Ge", 0.375, 0.625, 0.2079], ["Ge", 0.625, 0.375, 0.2079], ["Ge", 0.875, 0.125, 0.2079], ["Ge", 0.625, 0.875, 0.2079], ["Ge", 0.875, 0.625, 0.2079], ["Ge", 0.0, 0.25, 0.1663], ["Ge", 0.25, 0.0, 0.1663], ["Ge", 0.0, 0.75, 0.1663], ["Ge", 0.25, 0.5, 0.1663], ["Ge", 0.5, 0.25, 0.1663], ["Ge", 0.75, 0.0, 0.1663], ["Ge", 0.5, 0.75, 0.1663], ["Ge", 0.75, 0.5, 0.1663], ["Ge", 0.125, 0.125, 0.1248], ["Ge", 0.375, 0.375, 0.1248], ["Ge", 0.125, 0.625, 0.1248], ["Ge", 0.375, 0.875, 0.1248], ["Ge", 0.625, 0.125, 0.1248], ["Ge", 0.875, 0.375, 0.1248], ["Ge", 0.625, 0.625, 0.1248], ["Ge", 0.875, 0.875, 0.1248], ["Ge", 0.991, 0.0087, 0.0824], ["Ge", 0.2483, 0.2563, 0.0803], ["Ge", 0.0042, 0.4973, 0.0831], ["Ge", 0.2551, 0.7489, 0.0848], ["Ge", 0.5051, 0.994, 0.0826], ["Ge", 0.7422, 0.253, 0.0822], ["Ge", 0.4993, 0.4924, 0.0799], ["Ge", 0.7575, 0.7439, 0.0855], ["Ge", 0.1235, 0.386, 0.0359], ["Ge", 0.3866, 0.1297, 0.0413], ["Ge", 0.1145, 0.8664, 0.0476], ["Ge", 0.3791, 0.6301, 0.0409], ["Ge", 0.6178, 0.3593, 0.0338], ["Ge", 0.8594, 0.1324, 0.0386], ["Ge", 0.6331, 0.8569, 0.0438], ["Ge", 0.8782, 0.623, 0.0436], ["Ge", 0.9509, 0.3, 0.9999], ["Ge", 0.2427, 0.0002, 0.0147], ["Ge", 0.0051, 0.745, 0.0011], ["Ge", 0.2293, 0.55, 0.9971], ["Ge", 0.5262, 0.1782, 0.9857], ["Ge", 0.7377, 0.9855, 0.9988], ["Ge", 0.5319, 0.722, 0.9979], ["Ge", 0.7459, 0.508, 0.0017], ["N", 0.4799, 0.8222, 0.9589], ["Si", 0.3338, 0.2862, 0.8079], ["B", 0.574, 0.2165, 0.6127], ["N", 0.3976, 0.0158, 0.4552], ["B", 0.6534, 0.8239, 0.605], ["N", 0.1953, 0.574, 0.9005], ["O", 0.0222, 0.4667, 0.9266], ["B", 0.1175, 0.7813, 0.6563], ["Si", 0.8749, 0.4697, 0.6899], ["O", 0.0098, 0.7915, 0.5673], ["O", 0.6961, 0.2191, 0.7156], ["Si", 0.3543, 0.1114, 0.7435], ["Si", 0.6093, 0.4331, 0.5886], ["Si", 0.3481, 0.3608, 0.4677], ["N", 0.4194, 0.3686, 0.5132], ["N", 0.992, 0.7603, 0.6482], ["N", 0.9732, 0.5644, 0.5935], ["N", 0.1747, 0.8441, 0.6851], ["O", 0.2889, 0.9836, 0.7305], ["B", 0.4892, 0.4213, 0.7721], ["Si", 0.5959, 0.1359, 0.8335], ["N", 0.8795, 0.1034, 0.9073], ["Si", 0.0293, 0.6946, 0.6024], ["O", 0.4973, 0.5397, 0.7603], ["O", 0.0453, 0.4842, 0.8566], ["N", 0.0906, 0.2806, 0.6682], ["B", 0.2991, 0.4369, 0.6711], ["Si", 0.1519, 0.6991, 0.9261], ["Si", 0.2478, 0.9548, 0.5535], ["O", 0.3419, 0.9807, 0.589], ["Si", 0.5193, 0.454, 0.8526], ["O", 0.3443, 0.208, 0.5698], ["O", 0.0156, 0.7073, 0.9049], ["N", 0.8379, 0.2291, 0.471], ["N", 0.5667, 0.5219, 0.5498], ["B", 0.2587, 0.3284, 0.7309], ["O", 0.5831, 0.5906, 0.8334], ["Si", 0.7371, 0.6593, 0.8301], ["O", 0.7228, 0.7779, 0.4623], ["Si", 0.5816, 0.9816, 0.7126], ["N", 0.2743, 0.8017, 0.5488], ["N", 0.1073, 0.9947, 0.5657], ["O", 0.2767, 0.1289, 0.8974], ["Si", 0.6333, 0.8764, 0.7983], ["O", 0.8375, 0.3788, 0.8293], ["O", 0.7878, 0.4951, 0.7267], ["Si", 0.8521, 0.3744, 0.4772], ["O", 0.5412, 0.7693, 0.7846], ["O", 0.2524, 0.3015, 0.8453], ["Si", 0.8511, 0.7343, 0.6572], ["B", 0.8471, 0.1594, 0.5072], ["N", 0.8815, 0.3819, 0.649], ["O", 0.8342, 0.5596, 0.9278], ["N", 0.5664, 0.8548, 0.6365], ["N", 0.2483, 0.3587, 0.7713], ["Si", 0.2378, 0.2349, 0.6667], ["N", 0.4924, 0.1305, 0.5141], ["N", 0.174, 0.7224, 0.621], ["Si", 0.8676, 0.4951, 0.6152], ["Si", 0.5841, 0.2156, 0.7468], ["Si", 0.7674, 0.9812, 0.558], ["O", 0.5768, 0.5324, 0.4774], ["B", 0.1791, 0.9169, 0.9436], ["O", 0.9021, 0.8934, 0.4332], ["Si", 0.4199, 0.116, 0.9029], ["N", 0.0577, 0.9108, 0.9451], ["N", 0.289, 0.2167, 0.7134], ["N", 0.758, 0.9666, 0.8873], ["O", 0.2503, 0.352, 0.9168], ["Si", 0.8803, 0.6619, 0.8996], ["O", 0.8146, 0.784, 0.7024], ["O", 0.669, 0.2335, 0.6367], ["N", 0.9316, 0.5278, 0.7817], ["N", 0.1279, 0.6621, 0.9756], ["N", 0.2188, 0.4214, 0.7037], ["N", 0.8402, 0.9371, 0.9598], ["O", 0.6225, 0.2046, 0.7913], ["Si", 0.2643, 0.9455, 0.468], ["O", 0.3518, 0.5416, 0.667], ["Si", 0.4458, 0.5191, 0.503], ["B", 0.3972, 0.0627, 0.4949], ["Si", 0.9588, 0.2502, 0.6458], ["N", 0.5039, 0.0949, 0.73], ["N", 0.598, 0.0302, 0.9728], ["B", 0.7157, 0.7393, 0.5421], ["B", 0.2326, 0.9142, 0.7072], ["N", 0.91, 0.4732, 0.452], ["O", 0.4928, 0.1314, 0.6222], ["Si", 0.7646, 0.3224, 0.8671], ["O", 0.0696, 0.23, 0.8856], ["B", 0.7562, 0.8475, 0.7261], ["O", 0.5262, 0.6778, 0.674], ["Si", 0.0526, 0.4867, 0.7566], ["Si", 0.36, 0.1135, 0.6049], ["N", 0.6231, 0.7466, 0.5699], ["N", 0.1122, 0.6281, 0.4447], ["N", 0.2534, 0.8233, 0.9268], ["Si", 0.574, 0.6304, 0.7845], ["B", 0.8925, 0.4463, 0.9331], ["N", 0.2885, 0.0186, 0.5119], ["B", 0.1017, 0.3854, 0.6917], ["O", 0.9516, 0.1718, 0.5278], ["Si", 0.727, 0.1604, 0.6733], ["Si", 0.5055, 0.6595, 0.5613], ["N", 0.7265, 0.6179, 0.7813], ["O", 0.4465, 0.3438, 0.4316], ["O", 0.7614, 0.8505, 0.5281], ["N", 0.0103, 0.4562, 0.7096], ["B", 0.5203, 0.9463, 0.9519], ["O", 0.2373, 0.0081, 0.9642], ["O", 0.8346, 0.5852, 0.6602], ["O", 0.0125, 0.2285, 0.9588], ["B", 0.8156, 0.5447, 0.7629], ["Si", 0.9255, 0.4908, 0.832], ["O", 0.782, 0.7648, 0.9], ["B", 0.3796, 0.8598, 0.9321], ["N", 0.4379, 0.9724, 0.9207], ["N", 0.7169, 0.8074, 0.8338], ["O", 0.7531, 0.6444, 0.522], ["B", 0.7499, 0.8517, 0.8736], ["O", 0.1388, 0.9862, 0.4494], ["Si", 0.4633, 0.5894, 0.6436], ["Si", 0.9571, 0.2289, 0.915], ["Si", 0.3073, 0.4821, 0.9148], ["B", 0.3243, 0.7494, 0.5118], ["Si", 0.9964, 0.1039, 0.5674], ["B", 0.6966, 0.857, 0.489], ["N", 0.9064, 0.9847, 0.5732], ["O", 0.5153, 0.3427, 0.7428], ["O", 0.6081, 0.9346, 0.4903], ["Si", 0.6746, 0.5283, 0.5129], ["Si", 0.4561, 0.254, 0.5427], ["O", 0.593, 0.9968, 0.8164], ["O", 0.3397, 0.5177, 0.9598], ["O", 0.4258, 0.4863, 0.8863], ["N", 0.488, 0.1626, 0.8632], ["B", 0.0836, 0.5052, 0.8949], ["N", 0.5619, 0.293, 0.5787], ["N", 0.6759, 0.9591, 0.5952], ["N", 0.6653, 0.0216, 0.6721], ["O", 0.5039, 0.8652, 0.7034], ["N", 0.6877, 0.9125, 0.749], ["O", 0.8692, 0.157, 0.6672], ["N", 0.2856, 0.7946, 0.474], ["N", 0.4559, 0.3912, 0.8117], ["O", 0.6398, 0.6145, 0.9811], ["O", 0.6396, 0.3967, 0.8685], ["Si", 0.2101, 0.2487, 0.8867], ["N", 0.8532, 0.6073, 0.8527], ["B", 0.009, 0.9111, 0.5688], ["N", 0.159, 0.4312, 0.7822], ["N", 0.629, 0.1189, 0.4443], ["O", 0.3452, 0.509, 0.4677], ["B", 0.6307, 0.9645, 0.6352], ["O", 0.7629, 0.7704, 0.6238], ["N", 0.4154, 0.6602, 0.5207], ["B", 0.8317, 0.9959, 0.9222], ["N", 0.355, 0.1555, 0.7886], ["O", 0.3154, 0.3439, 0.6463], ["O", 0.7558, 0.4129, 0.5104], ["N", 0.2333, 0.2747, 0.4605], ["B", 0.7881, 0.0893, 0.878], ["Si", 0.6208, 0.0805, 0.4932], ["N", 0.7309, 0.1761, 0.8561], ["N", 0.7482, 0.0895, 0.5219], ["O", 0.5506, 0.4872, 0.6284], ["Si", 0.2888, 0.7336, 0.5922], ["B", 0.5307, 0.798, 0.6709], ["O", 0.7491, 0.4618, 0.5913], ["N", 0.86, 0.4149, 0.9765], ["N", 0.8567, 0.3402, 0.9059], ["O", 0.9924, 0.2014, 0.6022], ["N", 0.4132, 0.6612, 0.6016], ["O", 0.261, 0.1236, 0.6388], ["B", 0.9568, 0.8878, 0.9638], ["O", 0.455, 0.2045, 0.941]]}, "structure_after_r2scan": {"lattice_angstrom": [[11.361, 0.0, 0.0], [0.0, 11.361, 0.0], [0.0, 0.0, 34.147]], "sites_fractional": [["Ge", 0.0218, 0.9623, 0.4089], ["Ge", 0.226, 0.249, 0.4088], ["Ge", 0.0115, 0.5328, 0.4196], ["Ge", 0.2308, 0.7051, 0.4273], ["Ge", 0.5016, 0.0381, 0.4149], ["Ge", 0.7492, 0.1979, 0.4224], ["Ge", 0.5076, 0.4633, 0.4073], ["Ge", 0.7837, 0.7991, 0.4136], ["Ge", 0.1047, 0.3865, 0.374], ["Ge", 0.3724, 0.1375, 0.37], ["Ge", 0.1534, 0.8447, 0.3715], ["Ge", 0.3778, 0.6207, 0.3799], ["Ge", 0.6634, 0.3589, 0.376], ["Ge", 0.8932, 0.1128, 0.376], ["Ge", 0.6188, 0.8872, 0.3771], ["Ge", 0.8805, 0.6364, 0.3757], ["Ge", 0.9967, 0.2512, 0.3322], ["Ge", 0.252, 0.9983, 0.332], ["Ge", 0.003, 0.7507, 0.331], ["Ge", 0.2508, 0.499, 0.3342], ["Ge", 0.5078, 0.2591, 0.3322], ["Ge", 0.751, 0.0015, 0.3335], ["Ge", 0.5002, 0.7499, 0.3352], ["Ge", 0.7592, 0.5069, 0.3333], ["Ge", 0.125, 0.125, 0.2911], ["Ge", 0.375, 0.375, 0.2911], ["Ge", 0.125, 0.625, 0.2911], ["Ge", 0.375, 0.875, 0.2911], ["Ge", 0.625, 0.125, 0.2911], ["Ge", 0.875, 0.375, 0.2911], ["Ge", 0.625, 0.625, 0.2911], ["Ge", 0.875, 0.875, 0.2911], ["Ge", 0.0, 0.0, 0.2495], ["Ge", 0.25, 0.25, 0.2495], ["Ge", 0.0, 0.5, 0.2495], ["Ge", 0.25, 0.75, 0.2495], ["Ge", 0.5, 0.0, 0.2495], ["Ge", 0.75, 0.25, 0.2495], ["Ge", 0.5, 0.5, 0.2495], ["Ge", 0.75, 0.75, 0.2495], ["Ge", 0.125, 0.375, 0.2079], ["Ge", 0.375, 0.125, 0.2079], ["Ge", 0.125, 0.875, 0.2079], ["Ge", 0.375, 0.625, 0.2079], ["Ge", 0.625, 0.375, 0.2079], ["Ge", 0.875, 0.125, 0.2079], ["Ge", 0.625, 0.875, 0.2079], ["Ge", 0.875, 0.625, 0.2079], ["Ge", 0.0, 0.25, 0.1663], ["Ge", 0.25, 0.0, 0.1663], ["Ge", 0.0, 0.75, 0.1663], ["Ge", 0.25, 0.5, 0.1663], ["Ge", 0.5, 0.25, 0.1663], ["Ge", 0.75, 0.0, 0.1663], ["Ge", 0.5, 0.75, 0.1663], ["Ge", 0.75, 0.5, 0.1663], ["Ge", 0.125, 0.125, 0.1248], ["Ge", 0.375, 0.375, 0.1248], ["Ge", 0.125, 0.625, 0.1248], ["Ge", 0.375, 0.875, 0.1248], ["Ge", 0.625, 0.125, 0.1248], ["Ge", 0.875, 0.375, 0.1248], ["Ge", 0.625, 0.625, 0.1248], ["Ge", 0.875, 0.875, 0.1248], ["Ge", 0.9899, 0.0092, 0.0826], ["Ge", 0.2477, 0.2568, 0.0804], ["Ge", 0.004, 0.4961, 0.0832], ["Ge", 0.2548, 0.7497, 0.0848], ["Ge", 0.5052, 0.9931, 0.0828], ["Ge", 0.7421, 0.2521, 0.0824], ["Ge", 0.4974, 0.4913, 0.0798], ["Ge", 0.7566, 0.7441, 0.0856], ["Ge", 0.1212, 0.3838, 0.0352], ["Ge", 0.3823, 0.1253, 0.0418], ["Ge", 0.1046, 0.8577, 0.0482], ["Ge", 0.3766, 0.6289, 0.0407], ["Ge", 0.6158, 0.3576, 0.0342], ["Ge", 0.8567, 0.1306, 0.038], ["Ge", 0.6314, 0.8557, 0.0434], ["Ge", 0.8772, 0.6207, 0.0442], ["Ge", 0.9476, 0.2982, 0.0], ["Ge", 0.2366, 0.9922, 0.0171], ["Ge", 0.9983, 0.7413, 0.9997], ["Ge", 0.2249, 0.5495, 0.9974], ["Ge", 0.5173, 0.1714, 0.9858], ["Ge", 0.7339, 0.9836, 0.9983], ["Ge", 0.5302, 0.7198, 0.998], ["Ge", 0.7436, 0.5058, 0.0029], ["N", 0.4782, 0.8178, 0.9582], ["Si", 0.3223, 0.2838, 0.8082], ["B", 0.5575, 0.2212, 0.613], ["N", 0.3896, 0.0188, 0.4539], ["B", 0.6353, 0.829, 0.6043], ["N", 0.1885, 0.5685, 0.9006], ["O", 0.0162, 0.4618, 0.9263], ["B", 0.1006, 0.7889, 0.6543], ["Si", 0.8642, 0.4769, 0.6898], ["O", 0.9911, 0.7978, 0.5653], ["O", 0.682, 0.2207, 0.7162], ["Si", 0.3411, 0.1101, 0.7441], ["Si", 0.5942, 0.4377, 0.5886], ["Si", 0.3402, 0.3618, 0.4668], ["N", 0.4086, 0.3735, 0.5125], ["N", 0.9748, 0.7685, 0.6463], ["N", 0.9573, 0.5711, 0.5924], ["N", 0.1583, 0.85, 0.6836], ["O", 0.2758, 0.9818, 0.7308], ["B", 0.4756, 0.4215, 0.7725], ["Si", 0.5866, 0.1357, 0.834], ["N", 0.8726, 0.1006, 0.9065], ["Si", 0.0117, 0.7023, 0.6006], ["O", 0.4856, 0.5402, 0.7612], ["O", 0.0359, 0.4837, 0.8564], ["N", 0.0762, 0.286, 0.6689], ["B", 0.2847, 0.4378, 0.6712], ["Si", 0.1473, 0.6949, 0.9256], ["Si", 0.234, 0.96, 0.5516], ["O", 0.3253, 0.9868, 0.5877], ["Si", 0.5102, 0.4497, 0.8528], ["O", 0.3304, 0.2119, 0.5683], ["O", 0.0098, 0.7059, 0.9052], ["N", 0.8244, 0.2356, 0.4713], ["N", 0.5531, 0.5262, 0.5495], ["B", 0.2452, 0.3253, 0.732], ["O", 0.5728, 0.5883, 0.8341], ["Si", 0.7271, 0.658, 0.8309], ["O", 0.7188, 0.7836, 0.4626], ["Si", 0.5695, 0.9823, 0.7133], ["N", 0.2609, 0.807, 0.5468], ["N", 0.0923, 0.9993, 0.5635], ["O", 0.2683, 0.124, 0.8983], ["Si", 0.6214, 0.8751, 0.7997], ["O", 0.8304, 0.3773, 0.8294], ["O", 0.7767, 0.5015, 0.7262], ["Si", 0.8417, 0.3809, 0.4773], ["O", 0.5292, 0.7687, 0.786], ["O", 0.2448, 0.2997, 0.8466], ["Si", 0.8348, 0.7406, 0.6563], ["B", 0.8331, 0.1663, 0.5073], ["N", 0.8703, 0.3884, 0.6488], ["O", 0.8302, 0.5579, 0.9282], ["N", 0.5506, 0.8601, 0.6362], ["N", 0.2335, 0.3544, 0.772], ["Si", 0.2231, 0.2373, 0.6673], ["N", 0.4813, 0.135, 0.513], ["N", 0.1563, 0.7321, 0.6187], ["Si", 0.8536, 0.5011, 0.6151], ["Si", 0.5689, 0.2161, 0.7473], ["Si", 0.7524, 0.9874, 0.5583], ["O", 0.5669, 0.5379, 0.4768], ["B", 0.1773, 0.9111, 0.9444], ["O", 0.8954, 0.8969, 0.4321], ["Si", 0.4123, 0.1125, 0.9031], ["N", 0.0566, 0.9128, 0.9462], ["N", 0.2749, 0.2141, 0.7136], ["N", 0.7476, 0.9649, 0.8878], ["O", 0.2438, 0.3466, 0.9183], ["Si", 0.8739, 0.6607, 0.8997], ["O", 0.7987, 0.7853, 0.7019], ["O", 0.6521, 0.2372, 0.6373], ["N", 0.9205, 0.5312, 0.7813], ["N", 0.1235, 0.6598, 0.9753], ["N", 0.2082, 0.4199, 0.7044], ["N", 0.8365, 0.9362, 0.9593], ["O", 0.611, 0.2047, 0.7915], ["Si", 0.256, 0.9497, 0.4658], ["O", 0.33, 0.5454, 0.6647], ["Si", 0.4342, 0.5233, 0.5011], ["B", 0.3871, 0.0666, 0.4936], ["Si", 0.9458, 0.2559, 0.6458], ["N", 0.4905, 0.0951, 0.7301], ["N", 0.593, 0.0273, 0.9728], ["B", 0.701, 0.7444, 0.5426], ["B", 0.2178, 0.9159, 0.7068], ["N", 0.9028, 0.4808, 0.4533], ["O", 0.4746, 0.1375, 0.6223], ["Si", 0.7573, 0.3204, 0.867], ["O", 0.0626, 0.2279, 0.8858], ["B", 0.7425, 0.8464, 0.727], ["O", 0.5063, 0.6815, 0.6724], ["Si", 0.0471, 0.4985, 0.7564], ["Si", 0.343, 0.119, 0.6042], ["N", 0.6063, 0.7518, 0.5694], ["N", 0.1077, 0.6295, 0.4449], ["N", 0.2502, 0.8175, 0.9263], ["Si", 0.563, 0.6297, 0.7855], ["B", 0.887, 0.444, 0.9332], ["N", 0.2781, 0.0223, 0.51], ["B", 0.0886, 0.392, 0.6921], ["O", 0.9372, 0.1797, 0.528], ["Si", 0.712, 0.1637, 0.6738], ["Si", 0.4897, 0.6633, 0.5605], ["N", 0.7154, 0.619, 0.7817], ["O", 0.4426, 0.3418, 0.4319], ["O", 0.7479, 0.8559, 0.5289], ["N", 0.0005, 0.468, 0.7085], ["B", 0.5168, 0.9429, 0.9513], ["O", 0.2428, 0.9947, 0.9669], ["O", 0.8216, 0.5911, 0.6593], ["O", 0.0047, 0.2245, 0.9587], ["B", 0.8056, 0.5483, 0.7631], ["Si", 0.917, 0.4907, 0.8312], ["O", 0.7754, 0.7633, 0.9005], ["B", 0.376, 0.8556, 0.9319], ["N", 0.4339, 0.9685, 0.9203], ["N", 0.706, 0.8061, 0.8348], ["O", 0.7383, 0.6496, 0.5226], ["B", 0.7409, 0.8498, 0.8743], ["O", 0.1322, 0.9931, 0.4467], ["Si", 0.4433, 0.5929, 0.6424], ["Si", 0.9495, 0.2257, 0.9149], ["Si", 0.3002, 0.4769, 0.9153], ["B", 0.3117, 0.7538, 0.51], ["Si", 0.9834, 0.11, 0.5671], ["B", 0.6879, 0.8617, 0.4888], ["N", 0.892, 0.9919, 0.5731], ["O", 0.4999, 0.3426, 0.7428], ["O", 0.5978, 0.9377, 0.4898], ["Si", 0.6617, 0.5332, 0.513], ["Si", 0.4435, 0.258, 0.542], ["O", 0.5817, 0.9964, 0.8171], ["O", 0.3332, 0.5151, 0.9601], ["O", 0.4195, 0.4809, 0.8875], ["N", 0.4793, 0.1634, 0.8639], ["B", 0.0758, 0.5011, 0.8945], ["N", 0.5479, 0.2969, 0.5786], ["N", 0.6605, 0.9647, 0.5953], ["N", 0.6528, 0.024, 0.6725], ["O", 0.4913, 0.8667, 0.7032], ["N", 0.6747, 0.9131, 0.7496], ["O", 0.8542, 0.1632, 0.6664], ["N", 0.2765, 0.7988, 0.472], ["N", 0.4443, 0.39, 0.8119], ["O", 0.6372, 0.6111, 0.982], ["O", 0.6324, 0.3951, 0.8683], ["Si", 0.203, 0.2449, 0.8877], ["N", 0.8444, 0.6061, 0.8529], ["B", 0.9931, 0.917, 0.5674], ["N", 0.1433, 0.4286, 0.7824], ["N", 0.622, 0.119, 0.4433], ["O", 0.3373, 0.5099, 0.4651], ["B", 0.6171, 0.9685, 0.6356], ["O", 0.7461, 0.7744, 0.6228], ["N", 0.4006, 0.6626, 0.5196], ["B", 0.8251, 0.9944, 0.9216], ["N", 0.3447, 0.1535, 0.7889], ["O", 0.3029, 0.3446, 0.6466], ["O", 0.7447, 0.4194, 0.5104], ["N", 0.2274, 0.2752, 0.4591], ["B", 0.7785, 0.0873, 0.8779], ["Si", 0.6098, 0.0839, 0.492], ["N", 0.7228, 0.1745, 0.8558], ["N", 0.7354, 0.0946, 0.5214], ["O", 0.5319, 0.4906, 0.6279], ["Si", 0.2721, 0.7386, 0.5903], ["B", 0.5142, 0.8016, 0.6701], ["O", 0.7334, 0.4671, 0.5923], ["N", 0.8574, 0.4144, 0.9771], ["N", 0.8478, 0.3369, 0.9066], ["O", 0.9814, 0.2059, 0.6024], ["N", 0.3958, 0.665, 0.6003], ["O", 0.2423, 0.1286, 0.6375], ["B", 0.9541, 0.8887, 0.9639], ["O", 0.4445, 0.1997, 0.9419]]}, "definitions": "The barrier for holes is the channel's valence edge less the insulator's, and that for electrons is the insulator's conduction edge less the channel's. By our own rule, the glass's valence edge passes over one filled level for every 20 anions, which in oxides usually puts it 0.2 to 0.7 eV under the highest, and with nitrogen can put it further. Its conduction edge passes over up to as many empty levels that are spread over fewer than ten atoms.", "notes_on_the_results": {"why_null": "Most of this design's stacks have no gap, so charge can cross their interfaces and pin the line-up. The mean barriers are left null, as are those of each stack with no gap."}, "run_times": ["r²SCAN and HSE06 on the channel's crystal in our DFT code (8 atoms): 44 s on 16 vCPUs (Intel Xeon).", "melt, quench and vibrations of the glass with PET-MAD, 6 runs (134 atoms): 2,565 to 3,136 s each on 4 vCPUs (AMD EPYC).", "r²SCAN relaxation of the glass in our DFT code, 6 runs (134 atoms): 119 to 272 s each on 16 vCPUs (AMD EPYC).", "levels of the glass in our DFT code, once with HSE06 and twice with dielectric-dependent PBE0, 6 runs (134 atoms): 158 to 208 s each on 16 vCPUs (AMD EPYC).", "melt and quench of the insulator on the channel with PET-MAD, 10 runs (264 atoms): 632 to 1,518 s each on 16 vCPUs (AMD EPYC, Intel Xeon).", "r²SCAN relaxation of the stack in our DFT code, 10 runs (264 atoms): 298 to 759 s each on 16 vCPUs (AMD EPYC, Intel Xeon)."]}